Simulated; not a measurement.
{"series": "Wet etching by H₂O₂, keeping its O–O bond, with 3 further water molecules: Si–OSiH₃, with OH or OSiH₃ on the centre", "what_changes": "the number of OSiH₃ groups on the centre", "about": "These values are gathered from the members' own records, and the series may have further members that aren't given here. A pair of members is compared in the methods that have both. The methods disagree on it if two put it in opposite orders, each by more than any stated margin, and it's otherwise too close to tell if one is within that margin. Signs are counted likewise. A percentage is null where the mean size is within the margin. Agreement between methods doesn't show that they're right.", "quantities": [{"quantity": "the free-energy barrier at 25 °C, in kJ/mol, as the largest rise from the separate reactants, their complex or an intermediate", "methods_and_checks": ["Each cluster is a free molecule, whose name gives the bond that breaks after a dash, or as atoms 1 and 2 of its SMILES, and one step's rate isn't a film's etch rate. The functionals' values are def2-TZVPD single points by PySCF 2.15.1, in SMD water unless another continuum is named, on B3LYP-D4's structures, which a learned potential proposed, and with B3LYP-D4's vibrations. Any CCSD(T) is Psi4 1.11's DLPNO, with MP2's correction to the basis limit and ωB97M-V's solvation. The separate reactants are the cluster alone, and the etchant with its waters, each at 1 mol/L but for water, which is pure. Every method's barrier is along the path whose top is the lowest found by ωB97M-V, though it may start from a minimum beside that path, and every method's highest free energy is on that same path, which needn't be the lowest by the other methods. These calculations missed their check against measurements. ωB97M-V's barriers are 13 kJ/mol (17%) off on average for molecules in water, and order 49 of 53 clearly different pairs rightly, but its differences are about as far off as the measured ones are large. Against films' etch rates it's 27 kJ/mol (30%) off for Si, Ge and their compounds, and 44 (54%) too low for metals' oxides. It orders only 24 of 35 clear pairs of films rightly, and wrongly makes nitride faster than silica in dilute HF, and Ge slower than Si in H₂O₂."], "members": [{"member": "Si(OH)₃–OSiH₃", "note": "Associative.", "ωB97M-V": 89.8, "PBE0-D3(BJ)": 94.7, "r²SCAN-D4": 85.5, "LC-ωPBE-D3(BJ)": 97.7, "CCSD(T)": 98.2, "ωB97M-V in C-PCM": 88.4}, {"member": "Si(OSiH₃)(OH)₂–OSiH₃", "note": "Associative.", "ωB97M-V": 82.2, "PBE0-D3(BJ)": 86.3, "r²SCAN-D4": 77.5, "LC-ωPBE-D3(BJ)": 87.7, "CCSD(T)": 92.3, "ωB97M-V in C-PCM": 84.8}, {"member": "Si(OSiH₃)₂(OH)–OSiH₃", "note": "Associative.", "ωB97M-V": 84.6, "PBE0-D3(BJ)": 91.5, "r²SCAN-D4": 81.0, "LC-ωPBE-D3(BJ)": 92.3, "ωB97M-V in C-PCM": 87.2}], "agreement": {"margin": 4.0, "all methods": {"on_each_member's_sign": {"agree": 3, "disagree": 0}, "on_each_pair's_order": {"agree": 0, "disagree": 0, "too_close_to_tell": 3}}, "PBE0-D3(BJ) against ωB97M-V": {"on_each_member's_sign": {"agree": 3, "disagree": 0}, "on_each_pair's_order": {"agree": 1, "disagree": 0, "too_close_to_tell": 2}, "mean_difference": 5.3, "mean_absolute_difference_as_percent_of_the_mean_size": 6.2, "mean_absolute_difference_in_changes_between_members_as_percent_of_their_mean_size": 36.8}, "r²SCAN-D4 against ωB97M-V": {"on_each_member's_sign": {"agree": 3, "disagree": 0}, "on_each_pair's_order": {"agree": 2, "disagree": 0, "too_close_to_tell": 1}, "mean_difference": -4.2, "mean_absolute_difference_as_percent_of_the_mean_size": 4.9, "mean_absolute_difference_in_changes_between_members_as_percent_of_their_mean_size": 14.5}, "LC-ωPBE-D3(BJ) against ωB97M-V": {"on_each_member's_sign": {"agree": 3, "disagree": 0}, "on_each_pair's_order": {"agree": 2, "disagree": 0, "too_close_to_tell": 1}, "mean_difference": 7.03, "mean_absolute_difference_as_percent_of_the_mean_size": 8.2, "mean_absolute_difference_in_changes_between_members_as_percent_of_their_mean_size": 31.6}, "ωB97M-V in C-PCM against ωB97M-V": {"on_each_member's_sign": {"agree": 3, "disagree": 0}, "on_each_pair's_order": {"agree": 0, "disagree": 0, "too_close_to_tell": 3}, "mean_difference": 1.27, "mean_absolute_difference_as_percent_of_the_mean_size": 2.6, "mean_absolute_difference_in_changes_between_members_as_percent_of_their_mean_size": 52.6}, "CCSD(T) against ωB97M-V": {"on_each_member's_sign": {"agree": 2, "disagree": 0}, "on_each_pair's_order": {"agree": 1, "disagree": 0}, "mean_difference": 9.25, "mean_absolute_difference_as_percent_of_the_mean_size": 10.8, "mean_absolute_difference_in_changes_between_members_as_percent_of_their_mean_size": 22.4}}}, {"quantity": "the path's highest free energy above the separate reactants at 25 °C, in kJ/mol", "methods_and_checks": ["Each cluster is a free molecule, whose name gives the bond that breaks after a dash, or as atoms 1 and 2 of its SMILES, and one step's rate isn't a film's etch rate. The functionals' values are def2-TZVPD single points by PySCF 2.15.1, in SMD water unless another continuum is named, on B3LYP-D4's structures, which a learned potential proposed, and with B3LYP-D4's vibrations. Any CCSD(T) is Psi4 1.11's DLPNO, with MP2's correction to the basis limit and ωB97M-V's solvation. The separate reactants are the cluster alone, and the etchant with its waters, each at 1 mol/L but for water, which is pure. Every method's barrier is along the path whose top is the lowest found by ωB97M-V, though it may start from a minimum beside that path, and every method's highest free energy is on that same path, which needn't be the lowest by the other methods. These calculations missed their check against measurements. ωB97M-V's barriers are 13 kJ/mol (17%) off on average for molecules in water, and order 49 of 53 clearly different pairs rightly, but its differences are about as far off as the measured ones are large. Against films' etch rates it's 27 kJ/mol (30%) off for Si, Ge and their compounds, and 44 (54%) too low for metals' oxides. It orders only 24 of 35 clear pairs of films rightly, and wrongly makes nitride faster than silica in dilute HF, and Ge slower than Si in H₂O₂."], "members": [{"member": "Si(OH)₃–OSiH₃", "ωB97M-V": 89.8, "PBE0-D3(BJ)": 94.7, "r²SCAN-D4": 85.5, "LC-ωPBE-D3(BJ)": 97.7, "CCSD(T)": 98.2, "ωB97M-V in C-PCM": 88.4}, {"member": "Si(OSiH₃)(OH)₂–OSiH₃", "ωB97M-V": 82.2, "PBE0-D3(BJ)": 86.3, "r²SCAN-D4": 77.5, "LC-ωPBE-D3(BJ)": 87.7, "CCSD(T)": 92.3, "ωB97M-V in C-PCM": 84.8}, {"member": "Si(OSiH₃)₂(OH)–OSiH₃", "ωB97M-V": 84.6, "PBE0-D3(BJ)": 91.5, "r²SCAN-D4": 81.0, "LC-ωPBE-D3(BJ)": 92.3, "ωB97M-V in C-PCM": 87.2}], "agreement": {"margin": 4.0, "all methods": {"on_each_member's_sign": {"agree": 3, "disagree": 0}, "on_each_pair's_order": {"agree": 0, "disagree": 0, "too_close_to_tell": 3}}, "PBE0-D3(BJ) against ωB97M-V": {"on_each_member's_sign": {"agree": 3, "disagree": 0}, "on_each_pair's_order": {"agree": 1, "disagree": 0, "too_close_to_tell": 2}, "mean_difference": 5.3, "mean_absolute_difference_as_percent_of_the_mean_size": 6.2, "mean_absolute_difference_in_changes_between_members_as_percent_of_their_mean_size": 36.8}, "r²SCAN-D4 against ωB97M-V": {"on_each_member's_sign": {"agree": 3, "disagree": 0}, "on_each_pair's_order": {"agree": 2, "disagree": 0, "too_close_to_tell": 1}, "mean_difference": -4.2, "mean_absolute_difference_as_percent_of_the_mean_size": 4.9, "mean_absolute_difference_in_changes_between_members_as_percent_of_their_mean_size": 14.5}, "LC-ωPBE-D3(BJ) against ωB97M-V": {"on_each_member's_sign": {"agree": 3, "disagree": 0}, "on_each_pair's_order": {"agree": 2, "disagree": 0, "too_close_to_tell": 1}, "mean_difference": 7.03, "mean_absolute_difference_as_percent_of_the_mean_size": 8.2, "mean_absolute_difference_in_changes_between_members_as_percent_of_their_mean_size": 31.6}, "ωB97M-V in C-PCM against ωB97M-V": {"on_each_member's_sign": {"agree": 3, "disagree": 0}, "on_each_pair's_order": {"agree": 0, "disagree": 0, "too_close_to_tell": 3}, "mean_difference": 1.27, "mean_absolute_difference_as_percent_of_the_mean_size": 2.6, "mean_absolute_difference_in_changes_between_members_as_percent_of_their_mean_size": 52.6}, "CCSD(T) against ωB97M-V": {"on_each_member's_sign": {"agree": 2, "disagree": 0}, "on_each_pair's_order": {"agree": 1, "disagree": 0}, "mean_difference": 9.25, "mean_absolute_difference_as_percent_of_the_mean_size": 10.8, "mean_absolute_difference_in_changes_between_members_as_percent_of_their_mean_size": 22.4}}}, {"quantity": "the free energy of the whole reaction with the neutral reagent, between separate molecules with no explicit water at 25 °C, in kJ/mol", "methods_and_checks": ["Each cluster is a free molecule, whose name gives the bond that breaks after a dash, or as atoms 1 and 2 of its SMILES, and one step's rate isn't a film's etch rate. The functionals' values are def2-TZVPD single points by PySCF 2.15.1, in SMD water unless another continuum is named, on B3LYP-D4's structures, which a learned potential proposed, and with B3LYP-D4's vibrations. Any CCSD(T) is Psi4 1.11's DLPNO, with MP2's correction to the basis limit and ωB97M-V's solvation. The separate reactants are the cluster alone, and the etchant with its waters, each at 1 mol/L but for water, which is pure.", "Against eight measured equilibria, ωB97M-V's net reactions are 28 kJ/mol (109%) too favourable for the four in which HF replaces a borate's OH, and 6 (47%) off on average for the rest."], "members": [{"member": "Si(OH)₃–OSiH₃", "ωB97M-V": 28.5, "PBE0-D3(BJ)": 30.2, "r²SCAN-D4": 25.7, "LC-ωPBE-D3(BJ)": 32.7, "CCSD(T)": 29.8, "ωB97M-V in C-PCM": 28.2}, {"member": "Si(OSiH₃)(OH)₂–OSiH₃", "ωB97M-V": 30.9, "PBE0-D3(BJ)": 33.4, "r²SCAN-D4": 28.0, "LC-ωPBE-D3(BJ)": 36.0, "CCSD(T)": 32.2, "ωB97M-V in C-PCM": 30.8}, {"member": "Si(OSiH₃)₂(OH)–OSiH₃", "ωB97M-V": 28.9, "PBE0-D3(BJ)": 32.4, "r²SCAN-D4": 26.4, "LC-ωPBE-D3(BJ)": 35.0, "CCSD(T)": 30.0, "ωB97M-V in C-PCM": 28.4}], "agreement": {"margin": 4.0, "all methods": {"on_each_member's_sign": {"agree": 3, "disagree": 0}, "on_each_pair's_order": {"agree": 0, "disagree": 0, "too_close_to_tell": 3}}, "PBE0-D3(BJ) against ωB97M-V": {"on_each_member's_sign": {"agree": 3, "disagree": 0}, "on_each_pair's_order": {"agree": 0, "disagree": 0, "too_close_to_tell": 3}, "mean_difference": 2.57, "mean_absolute_difference_as_percent_of_the_mean_size": 8.7, "mean_absolute_difference_in_changes_between_members_as_percent_of_their_mean_size": null}, "r²SCAN-D4 against ωB97M-V": {"on_each_member's_sign": {"agree": 3, "disagree": 0}, "on_each_pair's_order": {"agree": 0, "disagree": 0, "too_close_to_tell": 3}, "mean_difference": -2.73, "mean_absolute_difference_as_percent_of_the_mean_size": 9.3, "mean_absolute_difference_in_changes_between_members_as_percent_of_their_mean_size": null}, "LC-ωPBE-D3(BJ) against ωB97M-V": {"on_each_member's_sign": {"agree": 3, "disagree": 0}, "on_each_pair's_order": {"agree": 0, "disagree": 0, "too_close_to_tell": 3}, "mean_difference": 5.13, "mean_absolute_difference_as_percent_of_the_mean_size": 17.4, "mean_absolute_difference_in_changes_between_members_as_percent_of_their_mean_size": null}, "CCSD(T) against ωB97M-V": {"on_each_member's_sign": {"agree": 3, "disagree": 0}, "on_each_pair's_order": {"agree": 0, "disagree": 0, "too_close_to_tell": 3}, "mean_difference": 1.23, "mean_absolute_difference_as_percent_of_the_mean_size": 4.2, "mean_absolute_difference_in_changes_between_members_as_percent_of_their_mean_size": null}, "ωB97M-V in C-PCM against ωB97M-V": {"on_each_member's_sign": {"agree": 3, "disagree": 0}, "on_each_pair's_order": {"agree": 0, "disagree": 0, "too_close_to_tell": 3}, "mean_difference": -0.3, "mean_absolute_difference_as_percent_of_the_mean_size": 1.0, "mean_absolute_difference_in_changes_between_members_as_percent_of_their_mean_size": null}}}]}